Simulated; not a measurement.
{"formula": "Bi3SbO7", "space_group": "P-1", "property": "electronic permittivity and Born charges", "method": {"name": "HSE06 perturbation theory, with the ions held, on the structure from r²SCAN", "program": "dft", "known_error": "In our tests of HSE06 on 19 crystals without moments, the electronic permittivity was typically 2% from the measured one, and at worst 35% too low."}, "notes": ["Those differ slightly, which adds to the error of any difference between the runs, and can by itself fail a check.", "The indices and the reflectance, at normal incidence, hold well below the gap and above the vibrations, and the polarisability is by Clausius and Mossotti's relation. A single permittivity is a mean over directions, and the single index and the reflectance follow from the mean electronic permittivity. The principal indices are listed lowest first, and the birefringence is their spread.", "Tensors have x along a and y in the plane of a and b, and a Born tensor is that of the atom at its site's listed position, with a row for each direction of the field. An element's sites are numbered in the structure's order.", "The structure's stability wasn't tested in HSE06.", "The values leave out spin–orbit coupling.", "The remaining notes are on the crystal's structure and ground state.", "With spin–orbit coupling a gap in r²SCAN is usually too narrow, so it needn't be nearer the real one than the gap without."], "caution": "Some of these results are doubtful; see the notes after them.", "values": {"electronic_permittivity": 5.02, "refractive_index": 2.24, "principal_refractive_indices": [2.176, 2.236, 2.306], "birefringence": 0.129, "reflectance_below_the_gap": 0.146, "electronic_polarisability_Å3_per_formula_unit": 22.6, "electronic_permittivity_tensor": [[4.8, -0.11, 0.02], [-0.11, 4.98, 0.11], [0.02, 0.11, 5.28]], "born_charges_e": [{"site": "Bi1", "mean": 4.33, "tensor": [[3.77, -0.58, 0.21], [-0.59, 4.21, 0.41], [0.27, 0.46, 5.02]]}, {"site": "Bi2", "mean": 4.14, "tensor": [[3.91, -0.23, 0.09], [-0.36, 3.54, 0.41], [0.07, 0.39, 4.99]]}, {"site": "Bi3", "mean": 4.72, "tensor": [[4.09, 0.49, -0.35], [0.37, 5.04, 0.07], [-0.26, 0.07, 5.02]]}, {"site": "Sb1", "mean": 5.47, "tensor": [[5.83, -0.41, 0.6], [-0.15, 5.31, -0.71], [0, -0.33, 5.27]]}, {"site": "Sb2", "mean": 5.46, "tensor": [[6.07, -0.73, -0.2], [-0.35, 5.65, 0.35], [0.02, -0.06, 4.65]]}, {"site": "O1", "mean": -2.7, "tensor": [[-2.26, 0.47, -0.19], [0.22, -2.46, -0.32], [-0.12, -0.3, -3.38]]}, {"site": "O2", "mean": -2.62, "tensor": [[-1.8, 0.73, -0.39], [0.39, -2.73, 0.29], [-0.33, 0.68, -3.33]]}, {"site": "O3", "mean": -2.65, "tensor": [[-1.89, 0.7, -0.07], [0.44, -3.37, -0.27], [0.1, -0.63, -2.7]]}, {"site": "O4", "mean": -2.58, "tensor": [[-3.34, -0.09, -0.28], [-0.16, -1.62, -0.5], [-0.6, -0.28, -2.78]]}, {"site": "O5", "mean": -2.57, "tensor": [[-3.18, 0.14, 0.45], [0.16, -1.86, -0.28], [0.8, -0.49, -2.68]]}, {"site": "O6", "mean": -2.77, "tensor": [[-2.77, -0.49, 0.26], [-0.02, -2.96, -0.19], [0.29, -0.19, -2.59]]}, {"site": "O7", "mean": -2.76, "tensor": [[-2.49, -0.58, 0.07], [-0.19, -3.26, 0.57], [-0.23, 0.49, -2.52]]}]}, "structure": {"cell": {"a": 6.643, "b": 7.032, "c": 7.62, "alpha": 73.5, "beta": 89.24, "gamma": 75.84}, "sites": [["Bi", "2i", 0.2611, 0.543, 0.3678], ["Bi", "2i", 0.2647, 0.4962, 0.8777], ["Bi", "2i", 0.4883, 0.009, 0.2557], ["Sb", "1a", 0, 0, 0], ["Sb", "1b", 0, 0, 0.5], ["O", "2i", 0.0942, 0.9279, 0.2687], ["O", "2i", 0.1118, 0.7026, 0.6189], ["O", "2i", 0.1141, 0.7017, 0.0355], ["O", "2i", 0.2738, 0.0576, 0.524], ["O", "2i", 0.2741, 0.0499, 0.9424], ["O", "2i", 0.4703, 0.3775, 0.1839], ["O", "2i", 0.4722, 0.3381, 0.6371]], "relaxed_in": "r²SCAN", "starting_structure": "a measured one from the Crystallography Open Database"}, "ground_state": {"method": "r²SCAN", "program": "dft", "energy_above_hull_meV_per_atom": 0, "magnetic_order": "none"}, "notes_on_the_results": {"notes": ["The field's k-mesh was a little too coarse. So HSE06's response is corrected by two thirds of the change that r²SCAN shows from that mesh to a converged one, since HSE06's electronic permittivity changed by about that share in our tests. Uncorrected, the mean electronic permittivity is 4.98.", "The remaining notes are on the crystal's structure and ground state.", "Without spin–orbit coupling, a wide gap in r²SCAN of an oxide of Bi is typically within about 10% of the measured edge of absorption."]}, "run_times": {"this_property": ["HSE06 single point (22 atoms, 18 k-points): 35 s on 16 vCPUs (AMD EPYC).", "HSE06 DFPT permittivity and Born charges with their ground state (22 atoms, 18 k-points): 19 min on 16 vCPUs (AMD EPYC).", "r²SCAN DFPT permittivity and Born charges with their ground state (22 atoms, 18 k-points): 2.4 min on 16 vCPUs (AMD EPYC).", "r²SCAN DFPT permittivity and Born charges with their ground state (22 atoms, 48 k-points, further k-points of its own for the field's response): 4 s on one H100 GPU.", "Together these used 5.8 vCPU-hours and 4 s of an H100."]}}